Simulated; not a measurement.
{"formula": "K3Pu2O7", "space_group": "Cmc2_1", "property": "orbital make-up of the electronic states", "method": {"name": "r²SCAN+U (U = 1 eV on Pu), with Löwdin's projections of the states", "program": "dft", "known_error": "We haven't tested it with a U on an f shell, and without a U another choice of orbitals often changes a share by 10 to 60% of itself, and typically moves a centre by 0.1 eV, or by 0.3 for an early metal's d and 0.7 for a metal's p."}, "notes": ["The DFT code projects the states on free atoms' orbitals, made orthogonal by Löwdin's method, and our own script averages over energy, so counts and shares are approximate.", "A shell's centre is the mean energy of the middle 80% of its filled states, over all its element's atoms, and its marks are the means around their 10% and 90% points. Its count includes its share of the bonds, so a formally empty shell has one too.", "What a shell has below the lowest energy that is counted, as in the 2s bands of N, O and F, is left out, so its count can be short.", "Energies are from the valence-band top, and states are counted down to −12 eV, or −17 for K 3p. A shell may have gaps between its marks, so its centre is a mean and needn't be a level. Weight in a distant band can pull a mark far out, and the centre too.", "The U lowers the filled states of the shell that it acts on and raises the empty ones, so these figures depend on its size.", "In reality the 5f states of Pu are much changed by spin–orbit coupling and by correlation, which are left out, so their figures are only a rough guide.", "The shares of the highest filled and the lowest empty state are means over any states that are degenerate with them. Those within 0.3 eV can differ, since a flatter band nearby can outweigh that state.", "The rest of the states lies in shells that aren't named, such as most elements' outer s, or in no orbital, as between the atoms. Most metals' empty p shells aren't projected on, so their neighbours' counts and shares take in part of that weight.", "The d shell of Pu is wide enough to take in part of the neighbours' states, so its weight in the filled states can be too high.", "The remaining notes are on the crystal's structure and ground state.", "With spin–orbit coupling a gap in r²SCAN+U is usually too narrow, so it needn't be nearer the real one than the gap without.", "r²SCAN+U can choose the wrong magnetic order, or give one to a crystal that really has none.", "With a U, an order of the f orbitals can distort a crystal far more than it really does."], "caution": "The crystal's structure or ground state is in some doubt; see the notes after the results.", "values": {"filled_shells": {"K 3p": {"electrons_per_atom": 6.0, "centre_eV": -12.31, "lower_mark_eV": -12.5, "upper_mark_eV": -12.2}, "Pu 6d": {"electrons_per_atom": 1.6, "centre_eV": -3.31, "lower_mark_eV": -4.2, "upper_mark_eV": -1.9}, "Pu 5f": {"electrons_per_atom": 4.7, "centre_eV": -1.91, "lower_mark_eV": -3.2, "upper_mark_eV": -0.3}, "O 2p": {"electrons_per_atom": 4.6, "centre_eV": -2.34, "lower_mark_eV": -3.9, "upper_mark_eV": -0.8}}, "shares_within_0.3_eV_of_the_valence_band_top_percent": {"O 2p": 50, "Pu 5f": 46, "Pu 6d": 1, "the rest": 3}, "shares_within_0.3_eV_of_the_conduction_band_bottom_percent": {"Pu 5f": 80, "O 2p": 16, "Pu 6d": 1, "the rest": 3}, "shares_of_the_highest_filled_state_percent": {"O 2p": 57, "Pu 5f": 40, "Pu 6d": 1, "the rest": 2}, "shares_of_the_lowest_empty_state_percent": {"Pu 5f": 85, "O 2p": 12, "the rest": 3}, "other_spins_edge_below_the_valence_band_top_eV": 0.08, "other_spins_edge_above_the_conduction_band_bottom_eV": 0.4, "top_and_bottom_have_opposite_spins": true}, "structure": {"cell": {"a": 6.054, "b": 21.673, "c": 6.059}, "sites": [["K", "4a", 0, 0.0611, 0], ["K", "4a", 0, 0.25, 0.0002], ["K", "4a", 0, 0.4394, 0.0025], ["Pu", "4a", 0, 0.1533, 0.5005], ["Pu", "4a", 0, 0.3485, 0.5001], ["O", "4a", 0, 0.0658, 0.5066], ["O", "4a", 0, 0.245, 0.4959], ["O", "4a", 0, 0.4392, 0.4982], ["O", "8b", 0.2469, 0.1542, 0.7511], ["O", "8b", 0.2484, 0.1545, 0.2535]], "relaxed_in": "r²SCAN+U (U = 1 eV on Pu)", "starting_structure": "a calculated one from the Alexandria database"}, "ground_state": {"method": "r²SCAN+U", "program": "dft", "energy_above_hull_meV_per_atom": 50, "magnetic_order": "ferrimagnetic"}, "notes_on_the_results": {"notes": ["The highest energy at which K 3p holds most of the states is −12.09 eV, and the next band begins 7.45 eV above that.", "The remaining notes are on the crystal's structure and ground state.", "The crystal's structure is within 0.1 Å of space group Cmcm.", "The crystal's relaxation began in space group I4/mmm with 12 atoms in the primitive cell, and didn't keep that symmetry.", "The ground state's moments on plutonium are the spins alone, without the orbital moments that spin–orbit coupling brings. The real moments on plutonium, and their order, may be quite different, or they may vanish.", "The electrons with a U may settle in several states, and this is the lowest that a search found in this cell."]}, "run_times": {"this_property": ["r²SCAN+U single point with density of states (24 atoms, 100 k-points, 900-point k-mesh for the density of states, spin-polarised): 7.2 min on 16 vCPUs (Intel Xeon)."]}}